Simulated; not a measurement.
{"formula": "SrIrP", "space_group": "P2_13", "property": "surface energy and work function", "of": {"face": "(1 0 0)", "termination": "P, with Sr at 0.25 Å beneath it as cut"}, "method": {"name": "r²SCAN on a slab", "program": "dft", "known_error": "In our r²SCAN tests, work functions were 0.2 eV too low on average and up to 0.7 (37 faces of 16 crystals), and five elements' mean surface energies within 21% of measurement; compounds' are untested."}, "notes": ["The surface stress is rough: in our test on one face of a metal, it went from 0.8 to 1.9 N/m with the mesh and the thickness.", "The cut breaks 9.9 Sr–P (3.25 Å) and 5.0 Ir–P (2.28 Å) bonds per nm², for the two new faces together.", "The slab is bare and stoichiometric. A learned potential (PET-OMat) chose its cut and starting positions, from which r²SCAN relaxed it. A reconstruction may have been missed, and no other thickness was tried.", "The values leave out spin–orbit coupling."], "values": {"surface_energy_J_per_m2": 1.3, "work_function_eV": 3.34, "tensile_surface_stress_averaged_over_directions_N_per_m": 0.6, "outer_atoms_move_out_from_slab_middle_A": {"P": -0.08}}, "structure": {"cell": {"a": 6.341}, "sites": [["Sr", "4a", 0.1211, 0.1211, 0.1211], ["Ir", "4a", 0.4082, 0.4082, 0.4082], ["P", "4a", 0.84, 0.84, 0.84]], "relaxed_in": "r²SCAN", "starting_structure": "a calculated one from the Materials Project", "slab": {"atoms": 24, "thickness_A": 12.7, "surface_cell": {"a": 6.34, "b": 6.34, "gamma": 90.0}}}, "ground_state": {"method": "r²SCAN", "program": "dft", "energy_above_hull_meV_per_atom": 0, "magnetic_order": "none"}, "notes_on_the_results": {"notes": ["Another cut of this face gives 1.36 J/m²."]}, "run_times": {"this_property": ["The learned potential PET-OMat, first guess at the structure, which DFT may not use (12 atoms): 11 s on 4 vCPUs (Intel Xeon).", "The learned potential PET-OMat, screening and relaxations of candidate slabs, 3 runs (at most 112 atoms): from 36 s (1 face) to 2.4 min (9 faces) on 16 vCPUs, summing to 4.5 min.", "r²SCAN relaxation in a fixed cell, 7 runs (cell with vacuum): from 44 s (36 atoms, 25 k-points, 4 steps) to 4.8 min (72 atoms, 15 k-points, 6 steps) on 16 vCPUs (AMD EPYC), summing to 13 min.", "r²SCAN single point, 11 runs: from 24 s (12 atoms, 891 k-points) to 4.3 min (72 atoms, 28 k-points, cell with vacuum) on 16 vCPUs (AMD EPYC), summing to 18 min.", "Together these used 9.6 vCPU-hours.", "These runs were for 7 cuts of its faces together."]}}